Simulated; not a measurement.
{"formula": "ZnPtTeO6", "space_group": "P-31c", "property": "Seebeck coefficient against doping and temperature", "of": {"carriers": "holes"}, "method": {"name": "Boltzmann equation at a constant relaxation time, on r²SCAN's bands with spin–orbit coupling", "program": "The DFT code and BoltzTraP2 26.3.1", "known_error": "In our only tests with gaps over 1 eV in r²SCAN, on three oxides and TiCoSb, whose gaps reach 2.2 eV, it fell short of all 14 measured coefficients, typically by a third. Our checks add no k-points between the lines that a note describes, so a value can occasionally be off by several times what they show, above all where many bands cross near an edge, as in a supercell."}, "notes": ["Each mass is that of one parabolic band with as many holes and the same conductivity or Seebeck coefficient.", "The values without an axis are for grains of all orientations side by side.", "While one sign of carrier conducts, the coefficient depends on how the relaxation time changes with energy, and not on its length. The second set of values has scattering in proportion to the density of states, which in doped crystals missed measurements by more, nearly always falling short, and sometimes had the wrong sign.", "Doping only moves the Fermi level in the static crystal's bands, which is crude at 10²¹ per cm³. Phonon drag and polarons are left out, and whether the crystal can be so doped or so heated isn't calculated.", "The remaining notes are on the crystal's structure and ground state.", "The gap of an oxide of Zn, Cd, In or tetravalent Sn in r²SCAN is often half the real one."], "caution": "Some of these results are doubtful; see the notes after them.", "structure": {"cell": {"a": 5.136, "c": 8.893}, "sites": [["Zn", "2b", 0, 0, 0], ["Pt", "2c", "1/3", "2/3", 0.25], ["Te", "2d", "2/3", "1/3", 0.25], ["O", "12i", 0.0091, 0.3541, 0.6317]], "relaxed_in": "r²SCAN", "starting_structure": "a calculated one from the Alexandria database"}, "values": {"net_doping_per_cm3": [1e+18, 1e+19, 1e+20, 1e+21], "seebeck_coefficient_microvolt_per_K": {"300 K": [788, 590, 392, 193], "600 K": [830, 631, 433, 232], "900 K": [847, 648, 450, 249]}, "seebeck_coefficient_with_scattering_by_density_of_states_microvolt_per_K": {"300 K": [780, 581, 383, 185], "600 K": [832, 633, 435, 236], "900 K": [855, 658, 460, 261]}, "seebeck_coefficient_by_axis_microvolt_per_K": {"a": {"300 K": [794, 596, 397, 200], "600 K": [842, 643, 445, 245], "900 K": [857, 659, 460, 260]}, "c": {"300 K": [778, 580, 381, 178], "600 K": [802, 603, 404, 201], "900 K": [817, 618, 420, 217]}}, "conductivity_over_relaxation_time_1e18_per_ohm_m_s": {"300 K": [0.006, 0.06, 0.6, 5.7], "600 K": [0.0046, 0.046, 0.46, 4.4], "900 K": [0.0036, 0.036, 0.36, 3.5]}, "conductivity_over_relaxation_time_by_axis_1e18_per_ohm_m_s": {"a": {"300 K": [0.0059, 0.059, 0.58, 5.6], "600 K": [0.0048, 0.048, 0.48, 4.7], "900 K": [0.0041, 0.041, 0.4, 3.9]}, "c": {"300 K": [0.0063, 0.063, 0.63, 5.9], "600 K": [0.0041, 0.041, 0.41, 3.8], "900 K": [0.0028, 0.028, 0.28, 2.6]}}, "fermi_level_below_the_valence_band_top_eV": {"300 K": [-0.19, -0.13, -0.07, 0.0], "600 K": [-0.41, -0.3, -0.18, -0.05], "900 K": [-0.66, -0.48, -0.3, -0.11]}, "conductivity_mass_in_electron_masses": {"300 K": [4.7, 4.7, 4.7, 4.9], "600 K": [6.1, 6.1, 6.2, 6.4], "900 K": [7.7, 7.7, 7.8, 8.1]}, "seebeck_mass_in_electron_masses": {"300 K": [9.8, 9.8, 9.7, 9.0], "600 K": [6.8, 6.8, 6.7, 6.3], "900 K": [5.1, 5.1, 5.1, 4.8]}, "highest_power_factor_over_relaxation_time_1e10_W_per_m_K2_s": {"300 K": 21, "600 K": 24, "900 K": 22}, "doping_at_that_power_factor_per_cm3": {"300 K": 1e+21, "600 K": 1e+21, "900 K": 1e+21}, "seebeck_coefficient_at_that_power_factor_microvolt_per_K": {"300 K": 193, "600 K": 232, "900 K": 249}, "gap_of_these_bands_eV": 2.05}, "ground_state": {"method": "r²SCAN", "program": "dft", "energy_above_hull_meV_per_atom": 9, "magnetic_order": "none"}, "notes_on_the_results": {"notes": ["The bands have a gap of 2.05 eV, against a gap of 2.08 eV without spin–orbit coupling.", "Within 0.3 eV of their top, the valence bands have maxima at L (one valley) and at L (3 valleys, 0.03 eV lower). Valleys with a barrier of under 15 meV between them count as one. Where two bands cross, the interpolation can make the crossing look like a valley.", "The sums count the calculated bands' states within 1.2 eV of the band edges, with BoltzTraP2's limit on the Fermi function's argument (fd._FD_XMAX) set to 60. For the second set, our script finds the mean squared velocity at each energy in bins of 0.005 meV, on up to eight randomly shifted k-meshes.", "BoltzTraP2 interpolated the bands from 228 k-points that symmetry leaves distinct, and misses further points near the edges by about 2 meV. The crystal's lattice planes lie up to 8.9 Å apart, so each k-point near a band edge was put on a line of 20 across the zone, at right angles to those planes. As a check, the sums were repeated with lines of half as many, and with a Fourier series that is smoother from one line to the next, each time with other random shifts. That changes the given tables of Seebeck coefficients and conductivities by 3% or less, with a coefficient's size taken as at least 86 μV/K and at most 500.", "The highest power factor is sought among the dopings of 10¹⁷ to 10²¹ per cm³ that give the coefficient the carriers' own sign, and leave the Fermi level within 0.5 eV of the gap. At 300, 600 and 900 K it is still rising at one of those limits.", "The remaining notes are on the crystal's structure and ground state.", "The crystal lies 9 meV per atom above another structure of this formula, one built by analogy with a form of NiPtTeO₆, in space group P4_2nm."]}, "run_times": {"this_property": ["r²SCAN+SOC single point with band energies, 3 runs (18 atoms, 48 k-points): from 7 s (bands at 3 k-points) to 25 s (bands at 55 k-points) on 16 vCPUs (AMD EPYC), summing to 48 s.", "r²SCAN+SOC single point with band energies (18 atoms, 48 k-points, bands at 176 k-points): 2.0 min on 16 vCPUs (Intel Xeon).", "BoltzTraP2, band interpolation and Boltzmann transport, 3 runs (18 atoms, 10 bands): from 22 s (228 irreducible k-points) to 23 s (128 irreducible k-points) on 4 vCPUs (AMD EPYC), summing to 68 s.", "BoltzTraP2, band interpolation and search for valleys (18 atoms, 10 bands, 58 irreducible k-points): 2 s on 4 vCPUs (Intel Xeon).", "Together these used 49 vCPU-minutes."]}}